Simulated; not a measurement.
{"formula": "C12H18Br4", "space_group": "Cc", "property": "refractive index and optical absorption", "method": {"name": "r²SCAN+rVV10 by independent particles, moved to HSE06's gap, without excitons, local fields, phonons or spin–orbit coupling", "program": "dft", "known_error": "In our tests on three crystals of molecules or rare-gas atoms the refractive index was 6 to 9% too high, partly because their relaxed cells are denser than the measured ones."}, "notes": ["The onsets rest on HSE06's gap, which is too narrow in such crystals, and leave out excitons, which lower a real edge and so take back much of that error, or reverse it. In our two tests, that gap lay 0.3 and 0.4 eV above the measured edge of absorption.", "Coordinates of k are in the reciprocal axes of the conventional cell.", "The remaining notes are on the crystal's structure and ground state.", "In a crystal of molecules, the gap in r²SCAN+rVV10 was typically 35 to 45% narrower than by G₀W₀ in our tests."], "values": {"refractive_index_at_long_wavelengths": 1.73, "electronic_permittivity": 2.99, "refractive_index_at_589_nm": 1.75, "refractive_index_at_589_nm_by_polarisation": {"nearly perpendicular to the ab plane": 1.72, "along b": 1.77, "at 4° from a": 1.77}, "birefringence_at_long_wavelengths": 0.047, "birefringence_at_589_nm": 0.052, "abbe_number": 41, "onset_of_direct_absorption_at_1_per_μm_eV": 5.37, "onset_above_band_gap_eV": 0.02, "onset_of_direct_absorption_at_10_per_μm_eV": 5.92, "direct_absorption_at_589_nm_per_μm": 0, "efficiency_of_an_ideal_solar_cell_0.5_μm_thick_by_direct_absorption_percent": 0.0}, "structure": {"cell": {"a": 6.545, "b": 31.113, "c": 7.548, "beta": 108.2}, "sites": [["C", "4a", 0, 0.0491, 0], ["C", "4a", 0.0085, 0.0815, 0.685], ["C", "4a", 0.1967, 0.1051, 0.2447], ["C", "4a", 0.2086, 0.1086, 0.7373], ["C", "4a", 0.2106, 0.0658, 0.1306], ["C", "4a", 0.2081, 0.1514, 0.7276], ["C", "4a", 0.3346, 0.1904, 0.0943], ["C", "4a", 0.3914, 0.2121, 0.9366], ["C", "4a", 0.3915, 0.4221, 0.3332], ["C", "4a", 0.4026, 0.1796, 0.7861], ["C", "4a", 0.4097, 0.1286, 0.3313], ["C", "4a", 0.4786, 0.1535, 0.1872], ["H", "4a", 0.0342, 0.3948, 0.899], ["H", "4a", 0.021, 0.017, 0.9513], ["H", "4a", 0.0443, 0.2709, 0.4905], ["H", "4a", 0.0487, 0.34, 0.3345], ["H", "4a", 0.0436, 0.0492, 0.6457], ["H", "4a", 0.0539, 0.1681, 0.6786], ["H", "4a", 0.0766, 0.1268, 0.1556], ["H", "4a", 0.1312, 0.0956, 0.3552], ["H", "4a", 0.1702, 0.1782, 0.043], ["H", "4a", 0.2333, 0.4362, 0.2646], ["H", "4a", 0.2682, 0.2361, 0.8747], ["H", "4a", 0.3184, 0.0707, 0.0474], ["H", "4a", 0.3629, 0.0918, 0.784], ["H", "4a", 0.3642, 0.3899, 0.3804], ["H", "4a", 0.3941, 0.1505, 0.4391], ["H", "4a", 0.3921, 0.4044, 0.0615], ["H", "4a", 0.4161, 0.1984, 0.6675], ["H", "4a", 0.4901, 0.132, 0.0766], ["Br", "4a", 0.2785, 0.3263, 0.7948], ["Br", "4a", 0.2901, 0.46, 0.6397], ["Br", "4a", 0.3119, 0.2344, 0.2777], ["Br", "4a", 0.3645, 0.02, 0.3069]], "relaxed_in": "r²SCAN+rVV10", "starting_structure": "a measured one from the Crystallography Open Database"}, "ground_state": {"method": "r²SCAN+rVV10", "program": "dft", "energy_above_hull_meV_per_atom": 88, "magnetic_order": "none"}, "notes_on_the_results": {"notes": ["Every transition is moved up by 0.95 eV, which makes the least direct gap 5.37 eV, as in HSE06. That is also its band gap, to within 0.02 eV.", "The transition across r²SCAN+rVV10's least direct gap, at the zone-boundary point k = (0, 1, 0.5), is weak: its Kane energy 2|p|²/m is 0.30 eV, as a mean over polarisations. Several states lie at each end, and the Kane energy is summed over those at one end. The first transition at that point whose mean Kane energy is 1 eV or more lies 1.34 eV higher.", "Some polarisation reaches 1 per μm at 5.37 eV, and at 5.47 eV all of them do, a spread of 0.09 eV. The first polarisation lies along b and the last at 11° from c, 90° apart.", "Up to 12 eV, the mean ε₂, smoothed by 0.1 eV, has peaks of 2.5 at 6.6 eV, 3.4 at 9.2 eV and 3.4 at 10.8 eV."]}, "run_times": {"this_property": ["HSE06 single point with band energies (68 atoms, 9 k-points, bands at 5 k-points): 42 s on 32 vCPUs (Intel Xeon).", "r²SCAN+rVV10 single point with independent-particle optics (68 atoms, 30 k-points, 265 bands, k·p interpolation between the k-points): 2.1 min on 16 vCPUs (Intel Xeon).", "r²SCAN+rVV10 single point with independent-particle optics (68 atoms, 30 k-points, 1 k-point for the optics, 105 empty bands): 2.0 min on 16 vCPUs (Intel Xeon).", "Together these used 87 vCPU-minutes."]}}